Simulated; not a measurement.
{"formula": "Rb2La2CeO6", "space_group": "C2/m", "property": "band gap", "method": {"name": "HSE06, without phonons or spin–orbit coupling, but for the values that name the coupling", "program": "dft", "known_error": "In our three tests on gaps that end in an empty f level, HSE06 without spin–orbit coupling lay 0 to 1.1 eV above the measured optical gap."}, "notes": ["The change that spin–orbit coupling makes to the gap is from HSE06 made self-consistent with it.", "Coordinates of k are in the reciprocal axes of the conventional cell."], "values": {"band_gap_eV": 4.32, "gap_type": "indirect", "valence_top_at": "Γ", "conduction_bottom_at": "zone-boundary point k = (0, 1, 0)", "least_direct_gap_eV": 4.36, "least_direct_gap_at": "Γ", "band_gap_with_spin_orbit_eV": 4.21, "gap_type_with_spin_orbit": "direct", "valence_top_with_spin_orbit_at": "zone-boundary point k = (0, 1, 0)", "least_direct_gap_with_spin_orbit_eV": 4.21}, "structure": {"cell": {"a": 6.385, "b": 10.98, "c": 6.902, "beta": 107.22}, "sites": [["Rb", "4g", 0, 0.1661, 0], ["La", "4h", 0, 0.3347, 0.5], ["Ce", "2c", 0, 0, 0.5], ["O", "4i", 0.2491, 0, 0.3313], ["O", "8j", 0.2075, 0.1625, 0.6663]], "relaxed_in": "r²SCAN", "starting_structure": "a calculated one from the Alexandria database"}, "ground_state": {"method": "r²SCAN", "program": "dft", "energy_above_hull_meV_per_atom": 40, "band_gap_eV": 2.71, "magnetic_order": "none"}, "run_times": {"this_property": ["HSE06 single point with band energies, 2 runs (11 atoms): 48 s (30 k-points, bands at 5 k-points) and 2.0 min (45 k-points, bands at 6 k-points) on 16 vCPUs.", "r²SCAN+SOC single point with band energies (11 atoms, 3×3×3 k-mesh, with a search for the band edges over many further k-points): 7 s on 16 vCPUs (AMD EPYC).", "HSE06+SOC single point with band energies (11 atoms, 30 k-points, bands at 2 k-points): 3.9 min on 16 vCPUs (AMD EPYC).", "Together these used 1.8 vCPU-hours."]}}